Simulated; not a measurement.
{"film": "Co", "face": "Co(0001)", "precursor": "Co(iPr-amd)2", "co_reactants": ["HCHO"], "abbreviations": {"HiPr-amd": "N,N'-diisopropylacetamidine, C8H18N2", "iPr-amd": "N,N'-diisopropylacetamidinate, C8H17N2"}, "about": "A calculated cycle of thermal atomic layer deposition (ALD), in growth on one face of the film itself, so it says nothing of nucleation on another material. Its values are calculated, and use a measurement only where they say so. The precursor and the process may never have been tried, and volatility wasn't calculated. * marks an adsorbed species, (g) a gas and (s) a solid. Formulas show which atoms are joined, and no multiple bonds.", "caveat": "In rev-vdW-DF2's tests of this slab with Cl, CO and an adatom, a finer k-mesh than the energies' moved an energy of adsorption by up to 0.02 eV (1.2%), a wider cell (where the site was the same) by 0.01 eV (0.7%), and more held layers by 0.02 eV (0.9%), where the percentages are of those energies' mean size. r²SCAN+rVV10 makes the clean slab a stronger magnet than rev-vdW-DF2 does (1.80 μB an atom against 1.67), and can stand apart on it: counted from CH₄ and H₂, it puts a C atom 0.67 eV higher, against at most 0.13 on the pure metals without spin.", "series": ["Thermal ALD on Co(0001) with HCHO, in which the metal's precursor changes", "Thermal ALD on Co(0001) from Co(iPr-amd)2, in which the co-reactant changes", "Thermal ALD from Co(iPr-amd)2 and HCHO, in which the film or its face changes"], "conditions": "Co(iPr-amd)2 at 10 Pa for 2 s, then HCHO at 100 Pa for 10 s, each followed by 5 s in vacuum.", "method": {"slab": "The slab was cut from the crystal at rev-vdW-DF2's lattice (a = 2.478, c = 4.003 Å), and is 6.0 Å thick, with its lowest 50% of atoms held. It's a magnet in rev-vdW-DF2, with up to 1.7 μB on an atom, and the learned potentials that proposed its structures take no spin.", "dft": "Plane-wave PAW DFT in our DFT code. Each adsorbed fragment and each step was calculated alone on a slab about 11 to 14 Å wide. Learned potentials proposed poses and paths, and rev-vdW-DF2 gave the structures and the adsorbates' harmonic vibrations. r²SCAN+rVV10, optB88-vdW and RPBE are single points on those. optB88-vdW is close kin to rev-vdW-DF2, so their agreement shows little. RPBE has no dispersion, and can leave a molecule unbound on those structures, which acts as a false barrier to its landing, so its kinetics means little for bulky precursors.", "network": "The steps were listed by rule: the loss of each ligand, the scissions of small fragments, chosen transfers of H and of ligands, and the ways to volatile products. A step outside that list may be faster. A metal complex or silane that any of our cycles doses is taken only in the pose in which it lands, even where a step makes it on the face. Some have a form that is lower by 0.2 to about 2 eV, so such a step can be far too slow. A larger ligand breaks down only by the one or two routes that a rough search with the learned potential PET-MAD found easiest, and takes H in one order. That choice matters: for one Ru precursor, adding other cycles' carbon fragments cut the growth 7 to 600 times, and the precursor's own deposition thousands of times.", "rates": "Harmonic transition-state theory, on the adsorbates' own modes less a saddle's lowest, with those under 50 cm⁻¹ raised to that, and ideal gases with their full entropy. There's no tunnelling, and equivalent paths count once. Diffusion and a molecule's landing in its adsorbed state are assumed to have no barrier. An atom joins or leaves a solid, with no barrier, as a bare adatom. On a flat face a lone one usually lies well above the solid, so the last ligand may leave more easily at a real step or island. A metal atom can also do so with one of the face's O, as at a kink, and in a further run with one halogen. Either can give etching, which may or may not be real. Where DFT's layers of a compound film's own elements, or of Al or Zn, gather into islands, atoms also pass straight between those and the solids, which can speed etching as well as growth, though a step's values are a lone adatom's. Other atoms first have to leave theirs.", "simulation": "Our own mean-field rate equations, with 15 sites a nm² and nothing fitted to measurements, ran from the clean face for up to 100 cycles. Residues can go on building up for thousands, so even a growth that isn't marked as still changing may later fall, or stop. By-products never return, one with a metal, Si or B but no C or H leaves no faster than its vapour pressure in that functional allows (where it isn't also a reactant, and the calculated solids and 100 Pa of O2 can make it up; RPBE's is often many powers of ten above the others', and can give false etching), and the face keeps its structure. In a cycle, residues stay on top and block the face, and a solid that their chemical potentials favour is only noted. The precursor was also run by itself, on the steps that all its cycles on this face share, and once more with its metal's carbides, nitrides, oxides and phosphides free to grow and one atomic layer of the film within reach. Any carbon of its own can also become graphite, with no barrier, in a third such run, and in no other. In those three its own O, and its N except on a nitride, are crowded as its other fragments are. No other solid has a surface of its own, so the model can miss the growth of an oxide that ends a real window. The cycles ended sooner only where they repeated exactly, or were very slow to integrate. Any others are marked as still changing if their deposit varied by over 5% plus 0.005 atoms a nm² in the last 30, unless they swing. A swing's mean can depend on the time steps. Bare foreign adatoms that are under 1e-20 a site name no solid, unless the face also holds islands of them, or bare carbon chains.", "crowding": "A fragment's binding weakens as in DFT's layers of it, or of one with the same two or more atoms other than H, and steeply beyond the densest, which a small cell can make too sharp for a large ligand. Any other, and NH3, is raised by the layer's spreading pressure times its van der Waals footprint, and if it's volatile by at most its binding. Any attraction in DFT's layers is left out, unless single atoms gather into islands. A gas with a calculated vapour pressure counts as volatile above 1e-4 Pa, a sharp switch that can itself start or stop the growth. Only this cycle's own layers lend their curves, so another cycle on this face may crowd the same fragment differently. A molecule that may lie on top of the layer takes almost no room, so one that evaporates slowly can pile up past a layer. A metal complex's saddle is raised as its reactants are, and any other by the mean of its two sides. There are no hydrogen bonds between unlike species, so NH3 and H2O are hindered too much. In 5678 of our rev-vdW-DF2 calculations of a fragment or a saddle in a layer of another, made after this rule was chosen, the mean rise was 0.52 eV, and 0.80 eV by this rule, whose mean error was 0.50 eV (77% of the rises' mean size). 40% of those layers were of O, CO, Cl or F, and 75% on pure metals. A full layer can jam, since a step's products need their whole size in it, which can give a false lack of growth. Growth can be very sensitive to those sizes: making one residue 7% smaller cut one cycle's a hundredfold, and giving fragments that differ only in H their own sizes, in place of one, moved some onsets by over 200 K, in several functionals alike. The model also assumes that H crowds only H, that bare metal atoms crowd only each other, that a co-reactant's own O, N, halogen, Si, B, Al or Zn species crowd only each other (but for O beside a halide or oxide precursor), and that all the rest crowd each other. In DFT's layers those groups do crowd each other. The assumption stands in for a real layer's defects and for reactions on top of it, so the groups' amounts can add up to more than a real face holds. One further run has a single group. Where a layer was calculated in two cells, and its lone fragment binds more strongly in the wider one than in the narrower, that gain is left out, as is any smaller repulsion."}, "checks_against_measurements": ["This model missed our pass mark against published processes (70% of each outcome right, and temperatures within 50 K, better than guessing their median and 75% in order). So did an earlier version, whose cases guided its changes. It ran at its own doses, on flat faces, and is fitted to no case, but wasn't built blind to any. Growth counted, self-limited or not, at any temperature that the paper tried, unless one foreign solid stayed favoured. The figures are rev-vdW-DF2's. Its new cases are too few for a pass. Of 6 processes that grew the metal, it grew it in 3, but all of those are just old cases with one more dose. In 6 that grew an oxide or a nitride, it grew no metal, but nothing else either. For 7 precursors, its temperatures of decomposition were a mean 219 K from the published ones (42% of the absolute temperature; +162 K with its sign), or 120 K (23%; +40 K) if their carbon can become graphite, against 85 K for guessing their median. Many of the published ones are only upper bounds, and one is disputed. On the old cases, which are no test of the changes, it grew the metal in 19 of the 24 that did (RPBE in 4, and rev-vdW-DF2 in 2 if every adsorbate crowds every other), and wrongly in 3 of the 11 that didn't. It was off by 78 K (16%; +58 K) in 18 lowest reported temperatures of growth, against 47 K for guessing, and by 267 K (50%; +255 K) in 8 of decomposition, or 126 K (24%; +37 K) with graphite, against 86 K. Temperatures outside 50 to 650 °C count as those ends, and without graphite 9 of the 15 precursors didn't decompose below 650 °C. Most of the processes that grew the metal burn the ligands of Ru, Rh or Ir, and none confirms the model's growth from a chloride, or of a silicide or an aluminide.", "The model also missed our pass mark on published processes for Co, Cu, Ni, Pt, W and four nitrides, with no silicide or aluminide among them. They were listed beforehand, but the model was then changed after runs on closely related cycles, and a few weren't calculated. In rev-vdW-DF2 it grew the metal in 13 of 15 that did (7 if every adsorbate crowds every other, and 4 in RPBE), though two of those were only a Cu precursor's own decomposition. The count stayed at 13 until more of nitrogen's steps were added, which made it 14, but that came after these results had been seen, so the gain is no test. It grew the metal in just 2 of 12 more that had been set aside as poorer tests. It grew a conducting nitride in 2 of 10 that did, and only from 450 °C. Of 28 that gave an oxide, another nitride or nothing, it wrongly grew the conductor in 11 (4 with that crowding), and nothing in 14. With O₂ or O₃ as the only co-reactant, all 12 processes of Co, Cu, Ni and W really gave oxides, but it gave the metal in 7. It was off by a mean 122 K (23% of the absolute temperature; +89 K with its sign) in 11 lowest reported temperatures of growth, most of all on the nitrides, against 79 K for guessing their median. In 11 temperatures of decomposition, many only bounds and none on Cu or Ni, it was off by 264 K (51%; +264 K), or 135 K (26%; +84 K) with graphite, against 66 K. Those figures count as 650 °C the 2 that didn't grow below that, and the 7 that didn't decompose (1 with graphite).", "Against the tabulated enthalpies of 26 whole reactions of 12 precursors (halides, carbonyls and RuO₄), for each molecule of precursor, the mean absolute error was 1.57 eV (47% of the mean size) in rev-vdW-DF2, 1.59 (47%) in r²SCAN+rVV10, 1.94 (57%) in optB88-vdW and 1.76 (52%) in RPBE. Every one was too far uphill in every method, so the methods' spread doesn't show this error. VASP repeated three of them in all but RPBE, and was a further 0.05 to 0.36 eV uphill (2% to 13% of the error). In rev-vdW-DF2, 93 differences between them of over 0.3 eV (5.1 on average) were 15% off, and 95% had the right sign. So rev-vdW-DF2 missed our pass mark (0.5 eV and 15%). For 3 that burn two precursors' ligands, the mean absolute error was 5.53 eV (8.9% of the mean size) in rev-vdW-DF2, 4.46 (7.1%) in r²SCAN+rVV10, 5.67 (9.1%) in optB88-vdW and 4.88 (7.8%) in RPBE. So rev-vdW-DF2 missed our pass mark (the same).", "Against 15 barriers of small molecules on Ru, Rh, Ir and NiAl, derived from measurements (three are those of functionals that match molecular beams, one of them RPBE), the mean absolute error was 0.41 eV (46% of the mean size) in rev-vdW-DF2, 0.50 (55%) in r²SCAN+rVV10, 0.35 (39%) in optB88-vdW and 0.16 (18%) in RPBE. On average rev-vdW-DF2 put the 7 from the gas 0.56 eV (77%) too low, the 5 splittings on the surface 0.29 eV (31%) too low and the 3 recombinations 0.28 eV (22%) too high. In rev-vdW-DF2, 29 differences between them of over 0.2 eV (0.87 on average) were 58% off, and 86% had the right sign. So rev-vdW-DF2 missed our pass mark (0.2 eV and 25%, with differences under 50% off and 85% right in sign). RPBE met it. Trends between faces are barely tested. No measured case had a halogen, a precursor or a large ligand, or was on Mo or a silicide.", "Against 9 binding energies of H, O and small molecules on Ru, Rh and Ir, derived from measurements, the mean absolute error was 0.33 eV (29% of the mean size) in rev-vdW-DF2, 0.49 (43%) in r²SCAN+rVV10, 0.33 (29%) in optB88-vdW and 0.29 (25%) in RPBE. In rev-vdW-DF2, all of them were too strong. RPBE's error is mostly that of NH₃ and two alkanes, which it binds too weakly or not at all. In rev-vdW-DF2, 7 differences between them of over 0.2 eV (0.61 on average) were 25% off, and 100% had the right sign. So rev-vdW-DF2 missed our pass mark (0.2 eV and 25%, with differences under 50% off and 85% right in sign). Trends between faces are barely tested. No measured case had a halogen, a precursor or a large ligand, or was on Mo or a compound."], "this_network": {"fragments": 80, "steps": {"with a saddle": 122, "with no saddle on their lowest proposed path": 2, "with an estimated top": 1, "left out for want of a value": 1}, "layers": 17, "left_out": ["CH3NH2* → CH3* + NH2*"]}, "how_steps_are_given": "Each functional's list is the reaction energy and the barrier (electronic, in eV), and log10 of the rate constant per second at 200, 300 and 400 °C. All are for the bare face, and count from reactants that lie apart, so crowding changes them. A rate is the constant times each reactant's coverage, and a landing's is for one site at its dose's pressure. The bonds and the prefactor are rev-vdW-DF2's, and the prefactor goes with the electronic barrier at 300 °C. The lists of fastest steps rank only scissions, chosen transfers and desorption, and not additions or most other reverse steps, which may be faster.", "cycle": {"simulation": "rev-vdW-DF2's at 425 °C", "outcome": "self-limited growth, with solid C favoured", "its last cycle's balance for each Co atom, to two figures, without traces but with side reactions, which an endless supply of gas can make huge": "Co(iPr-amd)2(g) + 210000 HCHO(g) → Co(s) + 0.23 CH3CN(g) + 230 CO2(g) + 120 C2H2(g) + 3.8 HCN(g) + 210000 CO(g) + 210000 H2(g) + 2.1 H2O(g)", "route": "One closed route along that cycle's net flows, for one unit of Co. Others run beside it, so its net reaction needn't be the balance.", "net": {"reaction": "Co(iPr-amd)2(g) + 6 HCHO(g) → Co(s) + 6 C2H2(g) + 4 HCN(g) + 6 CO(g) + 15 H2(g)", "electronic energy, and free energy at 200, 300 and 400 °C with each gas at 1 bar, in eV": {"rev-vdW-DF2": [27.09, 7.01, 3.64, 0.22], "r²SCAN+rVV10": [29.99, 9.91, 6.53, 3.12], "optB88-vdW": [26.29, 6.21, 2.84, -0.58], "RPBE": [23.68, 3.6, 0.22, -3.19]}, "agreement": "The functionals agree on the sign at 300 °C, where they differ by up to 6.31 eV, or 191% of its mean size.", "by_other_methods": {"about": "Enthalpy at 298 K, partly from measurement. The gases and the solid's free atoms are in each method, in Gaussians, with rev-vdW-DF2's vibrations. The atoms condense by their elements' measured enthalpies of sublimation (CRC Handbook, 2000), and a compound forms from its elements in rev-vdW-DF2. It has no spin–orbit coupling, whose lowering of a heavy atom would put deposition further downhill. No rate or simulation uses it. Against the tabulated enthalpies of 12 reductions of gaseous halides and oxides by H₂, the mean absolute error was 0.46 eV (20% of the mean size) in ωB97M-V, 0.55 (23%) in ωB97M(2) and 0.35 (15%) in CCSD(T). So ωB97M-V missed our pass mark (0.5 eV and 15%). On the 26 reactions by which the slabs' methods were checked, the mean absolute error was 0.72 eV (21% of the mean size) in ωB97M-V, 0.85 (25%) in ωB97M(2) and 0.32 (9.4%) in CCSD(T). On the 3 that burn ligands, the mean absolute error was 1.68 eV (2.7% of the mean size) in ωB97M-V, 1.68 (2.7%) in ωB97M(2) and 0.32 (2.1%) in CCSD(T) (on the 1 that gave a value). No scored case had Rh or Ir. The double hybrid ωB97M(2) can break down on Ni and Co complexes: it gives 4.0 eV for Ni(CO)4 → Ni + 4 CO, over twice CCSD(T)'s 1.9. No scored case had Co.", "enthalpy_at_25_°C_eV": {"ωB97M-V": 22.21, "ωB97M(2)": 21.82}}}, "doses": [{"dose": "Co(iPr-amd)2", "sum": "Co(iPr-amd)2(g) → Co(s) + 4 HCN(g) + 15 H2(g) + 12 C*", "steps": [{"step": "Co(iPr-amd)2(g) → Co(iPr-amd)2*", "rev-vdW-DF2": [-3.02, 0.0, 3.6, 3.6, 3.6], "r²SCAN+rVV10": [-3.11, 0.0, 3.6, 3.6, 3.6], "optB88-vdW": [-3.23, 0.0, 3.6, 3.6, 3.6], "RPBE": [1.28, 1.28, -18.5, -16.0, -14.3]}, {"step": "Co(iPr-amd)2* → Co(iPr-amd)* + iPr-amd*", "note": "Its top is the highest of several saddles.", "rev-vdW-DF2": [-0.56, 0.71, 5.1, 6.4, 7.3], "r²SCAN+rVV10": [-0.61, 0.5, 7.5, 8.3, 8.9], "optB88-vdW": [-0.42, 0.79, 4.3, 5.7, 6.7], "RPBE": [-0.76, 1.03, 1.7, 3.6, 4.9], "bonds_at_the_saddle": "Co–N 2.87 Å", "log10_prefactor": 12.7}, {"step": "Co(iPr-amd)* → Co* + iPr-amd*", "rev-vdW-DF2": [0.1, 0.55, 6.9, 7.9, 8.6], "r²SCAN+rVV10": [0.1, 0.55, 6.8, 7.8, 8.5], "optB88-vdW": [0.12, 0.57, 6.7, 7.7, 8.4], "RPBE": [0.16, 0.85, 3.7, 5.3, 6.4], "bonds_at_the_saddle": "Co–N 2.61 Å", "log10_prefactor": 12.7}, {"step": "iPr-amd* → CH3CH(CH2)NC(CH3)NCH(CH3)CH3* + H*", "times": "2", "rev-vdW-DF2": [-0.18, 0.77, 5.5, 6.6, 7.4], "r²SCAN+rVV10": [-0.29, 0.87, 4.4, 5.7, 6.7], "optB88-vdW": [0.01, 0.94, 3.7, 5.1, 6.2], "RPBE": [0.35, 1.31, -0.3, 1.9, 3.4], "bonds_at_the_saddle": "C–H 1.58 Å", "log10_prefactor": 13.4}, {"step": "CH3CH(CH2)NC(CH3)NCH(CH3)CH3* → CH3CH(CH)NC(CH3)NCH(CH3)CH3* + H*", "times": "2", "rev-vdW-DF2": [-0.08, 0.54, 8.9, 9.7, 10.3], "r²SCAN+rVV10": [0.06, 0.83, 5.8, 7.2, 8.1], "optB88-vdW": [-0.08, 0.58, 8.4, 9.3, 10.0], "RPBE": [-0.18, 0.65, 7.7, 8.7, 9.5], "bonds_at_the_saddle": "C–H 1.70 Å", "log10_prefactor": 14.5}, {"step": "CH3CH(CH)NC(CH3)NCH(CH3)CH3* → CH3CH(CH)NC(CH3)NCH(CH2)CH3* + H*", "times": "2", "rev-vdW-DF2": [-0.06, 0.74, 6.5, 7.6, 8.4], "r²SCAN+rVV10": [-0.07, 0.92, 4.6, 6.0, 7.0], "optB88-vdW": [0.13, 0.82, 5.6, 6.9, 7.8], "RPBE": [0.39, 0.95, 4.2, 5.7, 6.8], "bonds_at_the_saddle": "C–H 1.57 Å", "log10_prefactor": 14.1}, {"step": "CH3CH(CH)NC(CH3)NCH(CH2)CH3* → CH3CH(CH)NC(CH3)NCH(CH)CH3* + H*", "times": "2", "rev-vdW-DF2": [-0.2, 0.56, 8.6, 9.4, 10.0], "r²SCAN+rVV10": [-0.4, 0.76, 6.4, 7.6, 8.5], "optB88-vdW": [-0.17, 0.52, 8.9, 9.7, 10.3], "RPBE": [-0.14, 0.48, 9.4, 10.1, 10.6], "bonds_at_the_saddle": "C–H 1.68 Å", "log10_prefactor": 14.3}, {"step": "CH3CH(CH)NC(CH3)NCH(CH)CH3* → CH3CH(C)NC(CH3)NCH(CH)CH3* + H*", "times": "2", "rev-vdW-DF2": [-0.09, 0.48, 9.0, 9.8, 10.3], "r²SCAN+rVV10": [0.47, 0.93, 4.2, 5.8, 6.9], "optB88-vdW": [-0.09, 0.5, 8.8, 9.6, 10.2], "RPBE": [-0.13, 0.51, 8.7, 9.5, 10.1], "bonds_at_the_saddle": "C–H 1.59 Å", "log10_prefactor": 14.0}, {"step": "CH3CH(C)NC(CH3)NCH(CH)CH3* → CH3CH(CH)NC(CH3)N* + CH3CHC*", "times": "2", "rev-vdW-DF2": [-0.54, 0.58, 7.8, 8.8, 9.5], "r²SCAN+rVV10": [-0.9, 0.26, 11.3, 11.6, 11.9], "optB88-vdW": [-0.5, 0.62, 7.4, 8.4, 9.2], "RPBE": [-0.53, 0.82, 5.2, 6.7, 7.7], "bonds_at_the_saddle": "C–N 2.01 Å", "log10_prefactor": 13.9}, {"step": "CH3CH(CH)NC(CH3)N* → CH3CH(C)NC(CH3)N* + H*", "times": "2", "rev-vdW-DF2": [-0.21, 0.53, 8.7, 9.5, 10.1], "r²SCAN+rVV10": [0.38, 0.8, 5.9, 7.2, 8.1], "optB88-vdW": [-0.24, 0.57, 8.3, 9.2, 9.8], "RPBE": [-0.41, 0.62, 7.7, 8.7, 9.4], "bonds_at_the_saddle": "C–H 1.69 Å", "log10_prefactor": 14.2}, {"step": "CH3CH(C)NC(CH3)N* → CH3C(N)N* + CH3CHC*", "times": "2", "rev-vdW-DF2": [-0.18, 0.75, 6.0, 7.3, 8.2], "r²SCAN+rVV10": [-0.38, 0.47, 8.9, 9.7, 10.2], "optB88-vdW": [-0.1, 0.81, 5.3, 6.7, 7.7], "RPBE": [0.06, 1.08, 2.4, 4.3, 5.7], "bonds_at_the_saddle": "C–N 2.04 Å", "log10_prefactor": 13.8}, {"step": "CH3C(N)N* → CH3CN* + N*", "times": "2", "rev-vdW-DF2": [-0.34, 0.81, 5.2, 6.7, 7.7], "r²SCAN+rVV10": [-0.01, 1.06, 2.5, 4.4, 5.8], "optB88-vdW": [-0.33, 0.78, 5.4, 6.8, 7.8], "RPBE": [-0.22, 0.84, 4.9, 6.4, 7.5], "bonds_at_the_saddle": "C–N 1.96 Å", "log10_prefactor": 13.7}, {"step": "CH3CHC* → CH2CHC* + H*", "times": "4", "rev-vdW-DF2": [-0.06, 0.84, 5.1, 6.4, 7.4], "r²SCAN+rVV10": [-0.16, 0.99, 3.6, 5.1, 6.3], "optB88-vdW": [0.1, 0.95, 4.1, 5.5, 6.6], "RPBE": [0.33, 1.13, 2.0, 3.9, 5.2], "bonds_at_the_saddle": "C–H 1.57 Å", "log10_prefactor": 13.9}, {"step": "CH2CHC* → CHCHC* + H*", "times": "4", "rev-vdW-DF2": [-0.05, 0.45, 9.6, 10.2, 10.7], "r²SCAN+rVV10": [0.1, 0.67, 7.3, 8.3, 9.1], "optB88-vdW": [-0.01, 0.5, 9.0, 9.8, 10.3], "RPBE": [0.05, 0.56, 8.4, 9.3, 9.9], "bonds_at_the_saddle": "C–H 1.66 Å", "log10_prefactor": 14.2}, {"step": "CH3CN* → CH2CN* + H*", "times": "2", "rev-vdW-DF2": [0.39, 0.87, 5.1, 6.4, 7.4], "r²SCAN+rVV10": [0.44, 1.07, 2.9, 4.7, 5.9], "optB88-vdW": [0.45, 0.96, 4.0, 5.6, 6.7], "RPBE": [0.56, 1.07, 2.9, 4.6, 5.9], "bonds_at_the_saddle": "C–H 1.60 Å", "log10_prefactor": 14.0}, {"step": "CH2CN* → CHCN* + H*", "times": "2", "rev-vdW-DF2": [0.15, 0.84, 5.3, 6.6, 7.6], "r²SCAN+rVV10": [0.02, 0.94, 4.2, 5.8, 6.8], "optB88-vdW": [0.22, 0.9, 4.6, 6.1, 7.1], "RPBE": [0.3, 0.96, 4.0, 5.6, 6.7], "bonds_at_the_saddle": "C–H 1.59 Å", "log10_prefactor": 14.0}, {"step": "CHCHC* → CHC* + CH*", "times": "4", "rev-vdW-DF2": [-0.07, 0.83, 4.9, 6.4, 7.4], "r²SCAN+rVV10": [-0.01, 0.93, 3.8, 5.5, 6.6], "optB88-vdW": [-0.05, 0.88, 4.4, 5.9, 7.1], "RPBE": [-0.01, 0.91, 4.1, 5.7, 6.8], "bonds_at_the_saddle": "C–C 2.00 Å", "log10_prefactor": 13.7}, {"step": "CHCN* → CN* + CH*", "times": "2", "rev-vdW-DF2": [-0.37, 0.61, 6.1, 7.2, 8.0], "r²SCAN+rVV10": [-0.04, 0.8, 4.1, 5.6, 6.6], "optB88-vdW": [-0.41, 0.58, 6.4, 7.5, 8.2], "RPBE": [-0.31, 0.67, 5.5, 6.7, 7.6], "bonds_at_the_saddle": "C–C 2.24 Å", "log10_prefactor": 12.6}, {"step": "CHC* → CH* + C*", "times": "4", "rev-vdW-DF2": [0.49, 1.36, -1.0, 1.4, 3.2], "r²SCAN+rVV10": [1.23, 1.84, -6.2, -2.9, -0.5], "optB88-vdW": [0.47, 1.36, -1.1, 1.3, 3.1], "RPBE": [0.66, 1.48, -2.4, 0.3, 2.2], "bonds_at_the_saddle": "C–C 1.91 Å", "log10_prefactor": 13.3}, {"step": "CH* → C* + H*", "times": "8", "rev-vdW-DF2": [0.28, 1.03, 3.3, 5.1, 6.3], "r²SCAN+rVV10": [0.4, 1.22, 1.3, 3.4, 4.9], "optB88-vdW": [0.33, 1.09, 2.7, 4.5, 5.9], "RPBE": [0.44, 1.2, 1.6, 3.6, 5.1], "bonds_at_the_saddle": "C–H 1.66 Å", "log10_prefactor": 14.2}, {"step": "CN* + H* → HCN*", "times": "2", "rev-vdW-DF2": [-0.03, 0.89, 4.2, 5.9, 7.0], "r²SCAN+rVV10": [0.04, 1.07, 2.4, 4.3, 5.7], "optB88-vdW": [-0.03, 0.91, 4.0, 5.7, 6.9], "RPBE": [-0.04, 0.91, 4.0, 5.7, 6.9], "bonds_at_the_saddle": "C–H 1.60 Å", "log10_prefactor": 13.7}, {"step": "CH* + N* → HCN*", "times": "2", "rev-vdW-DF2": [0.03, 1.24, -0.1, 2.2, 3.9], "r²SCAN+rVV10": [-0.79, 0.91, 3.4, 5.1, 6.3], "optB88-vdW": [0.06, 1.26, -0.3, 2.0, 3.7], "RPBE": [-0.16, 1.16, 0.8, 3.0, 4.5], "bonds_at_the_saddle": "C–N 1.89 Å", "log10_prefactor": 13.1}, {"step": "HCN* → HCN(g)", "times": "4", "rev-vdW-DF2": [1.91, 1.91, -3.1, 0.4, 2.8], "r²SCAN+rVV10": [2.08, 2.08, -4.9, -1.1, 1.5], "optB88-vdW": [1.76, 1.76, -1.4, 1.7, 3.9], "RPBE": [1.01, 1.01, 6.5, 8.3, 9.5], "log10_prefactor": 17.2}, {"step": "2 H* → H2*, with no saddle by assumption", "times": "15", "note": "Many starts of H2* fell apart as they relaxed on the learned potential PET-MAD, so the simulation lets it split and rejoin with no saddle, beside any path that has one. DFT didn't test that.", "reaction_energy_eV": {"rev-vdW-DF2": 0.81, "r²SCAN+rVV10": 0.94, "optB88-vdW": 0.78, "RPBE": 0.78}}, {"step": "H2* → H2(g)", "times": "15", "rev-vdW-DF2": [0.29, 0.29, 11.6, 12.0, 12.3], "r²SCAN+rVV10": [0.34, 0.34, 11.0, 11.6, 11.9], "optB88-vdW": [0.22, 0.22, 12.4, 12.7, 12.9], "RPBE": [0.02, 0.02, 13.0, 13.1, 13.1], "log10_prefactor": 14.6}, {"step": "Co* → Co(s)", "reaction_energy_eV": {"rev-vdW-DF2": -1.03, "r²SCAN+rVV10": -0.95, "optB88-vdW": -0.98, "RPBE": -0.94}}]}, {"dose": "HCHO", "sum": "6 HCHO(g) + 12 C* → 6 C2H2(g) + 6 CO(g)", "steps": [{"step": "HCHO(g) → HCHO*", "times": "6", "rev-vdW-DF2": [-1.11, 0.0, 5.2, 5.1, 5.1], "r²SCAN+rVV10": [-1.34, 0.0, 5.2, 5.1, 5.1], "optB88-vdW": [-1.03, 0.0, 5.2, 5.1, 5.1], "RPBE": [-0.25, 0.0, 3.3, 3.0, 2.8]}, {"step": "HCHO* → CH2* + O*", "times": "6", "rev-vdW-DF2": [-0.72, 0.66, 6.4, 7.5, 8.4], "r²SCAN+rVV10": [-0.55, 0.71, 5.8, 7.1, 8.0], "optB88-vdW": [-0.73, 0.66, 6.4, 7.5, 8.4], "RPBE": [-0.59, 0.75, 5.4, 6.7, 7.7], "bonds_at_the_saddle": "C–O 1.81 Å", "log10_prefactor": 13.3}, {"step": "CH2* → CH* + H*", "times": "6", "rev-vdW-DF2": [-0.38, 0.19, 11.6, 11.9, 12.1], "r²SCAN+rVV10": [-0.24, 0.37, 9.7, 10.3, 10.7], "optB88-vdW": [-0.37, 0.22, 11.3, 11.6, 11.8], "RPBE": [-0.31, 0.25, 11.0, 11.4, 11.6], "bonds_at_the_saddle": "C–H 1.58 Å", "log10_prefactor": 13.5}, {"step": "CH* + C* → CHC*", "times": "6", "rev-vdW-DF2": [-0.49, 0.87, 3.9, 5.5, 6.7], "r²SCAN+rVV10": [-1.23, 0.61, 6.6, 7.8, 8.6], "optB88-vdW": [-0.47, 0.9, 3.6, 5.3, 6.5], "RPBE": [-0.66, 0.82, 4.4, 6.0, 7.0], "bonds_at_the_saddle": "C–C 1.91 Å", "log10_prefactor": 13.1}, {"step": "CHC* + H* → C2H2*", "times": "6", "rev-vdW-DF2": [-0.25, 0.68, 6.4, 7.6, 8.5], "r²SCAN+rVV10": [-0.32, 0.85, 4.6, 6.2, 7.3], "optB88-vdW": [-0.28, 0.7, 6.2, 7.5, 8.4], "RPBE": [-0.34, 0.73, 5.9, 7.2, 8.2], "bonds_at_the_saddle": "C–H 1.68 Å", "log10_prefactor": 13.6}, {"step": "C2H2* → C2H2(g)", "times": "6", "rev-vdW-DF2": [2.94, 2.94, -14.1, -8.7, -4.9], "r²SCAN+rVV10": [3.12, 3.12, -15.9, -10.2, -6.2], "optB88-vdW": [2.76, 2.76, -12.1, -7.1, -3.5], "RPBE": [2.08, 2.08, -4.8, -1.1, 1.6], "log10_prefactor": 17.2}, {"step": "C* + O* → CO*", "times": "6", "rev-vdW-DF2": [-0.54, 1.74, -5.0, -1.8, 0.5], "r²SCAN+rVV10": [-0.79, 1.6, -3.5, -0.6, 1.5], "optB88-vdW": [-0.55, 1.76, -5.2, -1.9, 0.4], "RPBE": [-0.97, 1.66, -4.1, -1.0, 1.1], "bonds_at_the_saddle": "C–O 1.80 Å", "log10_prefactor": 13.5}, {"step": "CO* → CO(g)", "times": "6", "rev-vdW-DF2": [1.79, 1.79, -2.8, 0.4, 2.6], "r²SCAN+rVV10": [1.69, 1.69, -1.8, 1.2, 3.3], "optB88-vdW": [1.71, 1.71, -2.0, 1.0, 3.2], "RPBE": [1.22, 1.22, 3.2, 5.3, 6.8], "log10_prefactor": 16.1}]}]}, "competing_reactions": {"fastest_steps_of_each_reactant_and_ligand": {"Co(iPr-amd)2*": [{"step": "Co(iPr-amd)2* → Co(iPr-amd)* + iPr-amd*", "values": "as above"}, {"step": "Co(iPr-amd)2* + H* → Co(iPr-amd)* + HiPr-amd*", "note": "Its top is the highest of several saddles.", "rev-vdW-DF2": [-0.19, 0.98, 4.2, 6.0, 7.2], "r²SCAN+rVV10": [0.05, 1.07, 3.2, 5.2, 6.5], "optB88-vdW": [-0.04, 0.98, 4.2, 6.0, 7.2], "RPBE": [-0.2, 0.74, 6.7, 8.0, 9.0], "bonds_at_the_saddle": "Co–N 3.71 Å, N–H 1.45 Å", "log10_prefactor": 14.6}, {"step": "Co(iPr-amd)2* → Co(CH3CH(CH2)NC(CH3)NCH(CH3)CH3)(iPr-amd)* + H*", "rev-vdW-DF2": [-0.93, 0.87, 2.9, 4.3, 5.2], "r²SCAN+rVV10": [-0.93, 1.16, -0.2, 1.7, 3.1], "optB88-vdW": [-0.76, 1.03, 1.1, 2.8, 4.0], "RPBE": [-0.38, 1.54, -4.3, -1.6, 0.2], "bonds_at_the_saddle": "C–H 1.52 Å", "log10_prefactor": 11.9}, {"step": "Co(iPr-amd)2* → Co(iPr-amd)2(g)", "rev-vdW-DF2": [3.02, 3.02, -10.8, -5.1, -1.2], "r²SCAN+rVV10": [3.11, 3.11, -11.7, -5.9, -1.8], "optB88-vdW": [3.23, 3.23, -12.9, -6.9, -2.7], "RPBE": [-1.28, 0.0, 13.0, 13.1, 13.1], "log10_prefactor": 21.4}], "HCHO*": [{"step": "HCHO* → HCO* + H*", "rev-vdW-DF2": [-0.28, 0.19, 12.0, 12.2, 12.3], "r²SCAN+rVV10": [-0.18, 0.27, 11.2, 11.5, 11.8], "optB88-vdW": [-0.26, 0.23, 11.6, 11.9, 12.1], "RPBE": [-0.24, 0.23, 11.6, 11.9, 12.1], "bonds_at_the_saddle": "C–H 1.54 Å", "log10_prefactor": 13.9}, {"step": "HCHO* → HCHO(g)", "rev-vdW-DF2": [1.11, 1.11, 5.7, 7.7, 9.0], "r²SCAN+rVV10": [1.34, 1.34, 3.2, 5.6, 7.3], "optB88-vdW": [1.03, 1.03, 6.6, 8.4, 9.6], "RPBE": [0.25, 0.25, 13.0, 13.1, 13.1], "log10_prefactor": 17.4}, {"step": "HCHO* → CH2* + O*", "values": "as above"}], "iPr-amd*": [{"step": "iPr-amd* → CH3CH(CH2)NC(CH3)NCH(CH3)CH3* + H*", "values": "as above"}]}, "the_precursor_alone": {"about": "One dose and purge of the precursor on the clean face at 400 °C, in rev-vdW-DF2's simulation.", "gases_given_off_less_taken_up_per_nm2": {"H2(g)": 14, "HCN(g)": 3.7, "Co(iPr-amd)2(g)": -0.97, "CH3CN(g)": 0.11, "HiPr-amd(g)": 0.014}, "left_on_each_nm2": {"C*": 11, "C2*": 0.18, "CN*": 0.071}, "one_of_its_routes": "Co(iPr-amd)2(g) → Co(s) + 4 HCN(g) + 15 H2(g) + 12 C*", "steps": [{"step": "Co(iPr-amd)2(g) → Co(iPr-amd)2*", "values": "as above"}, {"step": "Co(iPr-amd)2* → Co(iPr-amd)* + iPr-amd*", "values": "as above"}, {"step": "Co(iPr-amd)* → Co* + iPr-amd*", "values": "as above"}, {"step": "iPr-amd* → CH3CH(CH2)NC(CH3)NCH(CH3)CH3* + H*", "times": "2", "values": "as above"}, {"step": "CH3CH(CH2)NC(CH3)NCH(CH3)CH3* → CH3CH(CH)NC(CH3)NCH(CH3)CH3* + H*", "times": "2", "values": "as above"}, {"step": "CH3CH(CH)NC(CH3)NCH(CH3)CH3* → CH3CH(CH)NC(CH3)NCH(CH2)CH3* + H*", "times": "2", "values": "as above"}, {"step": "CH3CH(CH)NC(CH3)NCH(CH2)CH3* → CH3CH(CH)NC(CH3)NCH(CH)CH3* + H*", "times": "2", "values": "as above"}, {"step": "CH3CH(CH)NC(CH3)NCH(CH)CH3* → CH3CH(C)NC(CH3)NCH(CH)CH3* + H*", "times": "2", "values": "as above"}, {"step": "CH3CH(C)NC(CH3)NCH(CH)CH3* → CH3CH(CH)NC(CH3)N* + CH3CHC*", "times": "2", "values": "as above"}, {"step": "CH3CH(CH)NC(CH3)N* → CH3CH(C)NC(CH3)N* + H*", "times": "2", "values": "as above"}, {"step": "CH3CH(C)NC(CH3)N* → CH3C(N)N* + CH3CHC*", "times": "2", "values": "as above"}, {"step": "CH3C(N)N* → CH3CN* + N*", "times": "2", "values": "as above"}, {"step": "CH3CHC* → CH2CHC* + H*", "times": "4", "values": "as above"}, {"step": "CH2CHC* → CHCHC* + H*", "times": "4", "values": "as above"}, {"step": "CH3CN* → CH2CN* + H*", "times": "2", "values": "as above"}, {"step": "CH2CN* → CHCN* + H*", "times": "2", "values": "as above"}, {"step": "CHCHC* → CHC* + CH*", "times": "4", "values": "as above"}, {"step": "CHCN* → CN* + CH*", "times": "2", "values": "as above"}, {"step": "CHC* → CH* + C*", "times": "4", "values": "as above"}, {"step": "CH* → C* + H*", "times": "8", "values": "as above"}, {"step": "CN* + H* → HCN*", "times": "2", "values": "as above"}, {"step": "CH* + N* → HCN*", "times": "2", "values": "as above"}, {"step": "HCN* → HCN(g)", "times": "4", "values": "as above"}, {"step": "2 H* → H2*, with no saddle by assumption", "times": "15", "values": "as above"}, {"step": "H2* → H2(g)", "times": "15", "values": "as above"}, {"step": "Co* → Co(s)", "values": "as above"}]}, "by_thermodynamics": {"about": "Each reactant's most favourable overall reaction by itself or with the film, whatever its rate, among the calculated solids and this network's gases, by rev-vdW-DF2's free energy at 300 °C.", "Co(iPr-amd)2": {"reaction": "Co(iPr-amd)2(g) → Co(s) + 15/2 C(s) + 2 N2(g) + 17/2 CH4(g)", "electronic energy, and free energy at 200, 300 and 400 °C with each gas at 1 bar, in eV": {"rev-vdW-DF2": [-4.5, -11.55, -12.83, -14.09], "r²SCAN+rVV10": [-3.9, -10.94, -12.23, -13.49], "optB88-vdW": [-4.57, -11.61, -12.9, -14.16], "RPBE": [-5.61, -12.66, -13.94, -15.2]}, "agreement": "The functionals agree on the sign at 300 °C, where they differ by up to 1.71 eV, or 13% of its mean size."}, "HCHO": {"reaction": "HCHO(g) → 1/2 CO2(g) + 1/2 CH4(g)", "electronic energy, and free energy at 200, 300 and 400 °C with each gas at 1 bar, in eV": {"rev-vdW-DF2": [-1.35, -1.21, -1.19, -1.17], "r²SCAN+rVV10": [-1.45, -1.31, -1.29, -1.28], "optB88-vdW": [-1.33, -1.19, -1.17, -1.15], "RPBE": [-1.36, -1.22, -1.21, -1.19]}, "agreement": "The functionals agree on the sign at 300 °C, where they differ by up to 0.12 eV, or 10% of its mean size."}}, "decomposition_in_the_gas": {"method": "Single points in Gaussian bases in our DFT code, on PBE0-D3(BJ) structures, for the single steps that a search with the learned potential OrbMol-v2 found likeliest. Saddles have transition-state theory's rates, and bonds that break without one a ceiling, from rejoining at every collision. The rates are for 10 Pa of the vapour in 100 Pa of N2, and are forward ones alone, so less is lost where the products rejoin. Surfaces, chains and routes of several steps aren't counted, and can be far faster. Against 5 measured rates of silanes' and aluminium alkyls' eliminations at high pressure, the rates were off by a mean factor of 18.1 in ωB97M-V, 19.8 in PBE0-D3(BJ) and 86.0 in r²SCAN-D4. As free-energy barriers, in ωB97M-V, 8 differences between them of over 0.2 eV (0.68 on average) were 29% off, and 100% had the right sign. So ωB97M-V missed our pass mark (tenfold, with differences under 50% off and 85% right in sign). No transition metal's rate was checked, nor the slowing at low pressure. These rates aren't in the simulation.", "Co(iPr-amd)2": {"fastest_at_400_°C": "Co(iPr-amd)2 → CoH(iPr-amd) + CH3CH(CH3)NC(CH3)NC(CH3)CH3", "log10 of the calculated channels' forward rate per second at 200, 300 and 400 °C": {"ωB97M-V": [-5.5, -2.3, 0.0], "PBE0-D3(BJ)": [-6.2, -1.9, 0.3], "r²SCAN-D4": [-5.7, -0.9, 1.3], "ωB97M(2)": [-6.5, -2.5, -0.1]}}, "HCHO": {"fastest_at_400_°C": "HCHO → CO + H2", "log10 of the calculated channels' forward rate per second at 200, 300 and 400 °C": {"ωB97M-V": [-27.2, -20.6, -16.0], "PBE0-D3(BJ)": [-26.6, -20.1, -15.5], "r²SCAN-D4": [-25.1, -18.9, -14.5], "ωB97M(2)": [-28.1, -21.3, -16.5], "CCSD(T)": [-27.1, -20.5, -15.9]}}}}, "simulated_growth": {"about": "Simulated every 25 °C. Growth is the metal's atoms a nm² in the last cycle, and counts from 0.15. It's unlimited, as in chemical vapour deposition, if it's over 30 or if a dose of the precursor by itself still deposits over a quarter as much after 200 to 1,900 s of it, on the shared steps, which lack any traps or routes that this cycle's add. That deposit may then still be changing, by tenfold or more. What one reactant deposits otherwise is named at about that share, and etching is a net loss of the metal. Such rates assume an endless supply of gas. Self-limited growth needn't be saturated, since the cycle may clear the residues that stop a reactant by itself. A window is where growth is self-limited, the metal's share of the deposit is within 9 at.% of the film's, the precursor doesn't go on depositing with its residues, and no foreign solid is named. One is named only if it's favoured at the end of every dose (in unlimited growth, of the precursor's), among the elements and the incomplete set of compounds, nearly all binary, that were calculated. The face also has to hold over one atom a nm² of each of its foreign elements, even if only in whole ligands, so a solid may be favoured within a window too. Of several, the one that gains most for each of its atoms is named, though another may be more stable. Wherever growth passed those tests as self-limited, up to five cycles were also run with the precursor's dose 100 times as long, and likewise with that of any co-reactant with Al or Zn. The precursor's part of a deposit is its metal, and that co-reactant's is all the rest. Unless that part was then under 4.5 atoms a nm², or under 7.5 times the usual growth, whole runs followed with the dose 10 and 100 times as long, and one that swings gives its mean. A rise from one length to the next is steep if each usual dose's length adds over 0.15 atoms a nm², and over a quarter of the usual growth. Growth doesn't count as self-limited where that part passes 45 atoms a nm² (80 for the precursor on a metal, with a co-reactant of Si or B, or with one of Al or Zn where the precursor alone deposits under 0.15) with or after a steep rise, even if it then levels off. Where the hundredfold dose gave under 45, but over 13.5 and over 22.5 times the usual growth, a dose 1,000 times as long was run too, which counts only if its own rise is steep. All those runs start from the clean face, which a longer dose can poison sooner, so a rise can be missed. The amounts are given up to 400 °C, and not for the further runs. All four functionals put every checked deposition from a halide, a carbonyl or RuO4 too far uphill, by about half of its enthalpy's mean size, so a lack of growth, or etching, may be false even where they agree.", "doubt": "With no Hubbard U, rev-vdW-DF2 forms CoO from its elements with a static energy of -1.58 eV, 32% less in size than r²SCAN+rVV10's -2.33, so it may miss an oxide. As the precursor lands, a ligand already lets go of much of its hold on the metal, so its binding includes that, and its first barriers aren't those of the whole molecule. Whether a search finds such a form is partly chance, and can make similar precursors' binding differ by over 2 eV. The precursor's carbon has no sink in the model's main runs, so any that stays shuts the face, and limits the growth by assumption. A lack of deposition by the precursor alone, or a window's upper end, is therefore no sign that it's stable. In the other limit, if its carbon can also become graphite with no barrier, which may be too easy, the precursor alone first goes on depositing at 375 °C in rev-vdW-DF2. Only bare C atoms and chains become graphite, so any other fragments can jam the face, and delay that by over 100 K. Each functional takes free Co(iPr-amd)2 at its own lowest spin, with 1 unpaired electron in rev-vdW-DF2, but 3 in r²SCAN+rVV10 and 3 in RPBE. On the face they all began from rev-vdW-DF2's spin, so one that favours another may bind it too weakly, by up to several tenths of an eV. Near or below the simulated amounts of C*, DFT's layers rebuild the face or react, so their saturation is unsure, and a real face may go on reacting.", "rev-vdW-DF2": {"outcomes": {"50 to 400 °C": "no growth of Co, with solid C favoured", "425 to 450 °C": "self-limited growth, with solid C favoured", "475 to 650 °C": "no growth of Co, with solid C favoured"}, "°C": [100, 150, 200, 250, 300, 350, 400], "Co in a cycle": [0, 0, 0, 0, 0, 0, 0.034], "Co from the precursor alone, with no sink for its carbon": [0, 0, 0, 0, 0, 0, 0], "Co from the precursor alone, if its residues can form solids, and its carbon graphite, with no barrier": [0.0096, 0, 0, 0, 0.016, 0.1, 0.6], "C left in broken ligands by its first dose": [10, 9.6, 8.4, 8.7, 10, 12], "at_400_°C_where_the_cycles_give_no_growth": {"left_on_each_nm2": {"C*": 12, "O*": 2.4, "C2*": 0.12}, "most_limiting_step": "C* + O* → CO*, in the dose and purge of HCHO. Its barrier on the bare face is 1.74 eV. Made ten times faster both ways, it raises the growth a few cycles later from 0.034 to 0.18, the most of 41 tried that pile up no residue. Over the last 20 of 200 more cycles the mean growth is 0.18 with that haste, and 0.034 without."}}, "r²SCAN+rVV10": {"outcomes": {"50 to 575 °C": "no growth of Co, with solid C favoured", "600 °C": "self-limited growth, with solid C favoured", "625 to 650 °C": "no growth of Co, with solid C favoured"}, "°C": [100, 150, 200, 250, 300, 350, 400], "Co in a cycle": [0, 0, 0, 0, 0, 0, 0.0072], "Co from the precursor alone, with no sink for its carbon": [0, 0, 0, 0, 0, 0, 0], "Co from the precursor alone, if its residues can form solids, and its carbon graphite, with no barrier": [0, 0.03, 0.31, 2.1, 6.9, 28, 120], "C left in broken ligands by its first dose": [10, 8.7, 6.2, 7.0, 8.8, 9.4, 9.5], "at_400_°C_where_the_cycles_give_no_growth": {"left_on_each_nm2": {"C2*": 4.5, "O*": 0.89, "C*": 0.44}, "most_limiting_step": "C2* + O* → CCO*, in the dose and purge of HCHO. Its barrier on the bare face is 2.09 eV. Made ten times faster both ways, it raises the growth a few cycles later from 0.0072 to 0.054, the most of 53 tried that pile up no residue. Over the last 20 of 200 more cycles the mean growth is 0.054 with that haste, and 0.0072 without."}}, "optB88-vdW": {"outcomes": {"50 to 400 °C": "no growth of Co, with solid C favoured", "425 to 500 °C": "self-limited growth, with solid C favoured", "525 °C": "no growth of Co, with solid C favoured", "550 °C": "self-limited growth, with solid C favoured", "575 to 650 °C": "no growth of Co, with solid C favoured"}, "°C": [100, 150, 200, 250, 300, 350, 400], "Co in a cycle": [0, 0, 0, 0, 0, 0, 0.088], "Co from the precursor alone, with no sink for its carbon": [0, 0, 0, 0, 0, 0, 0], "Co from the precursor alone, if its residues can form solids, and its carbon graphite, with no barrier": [0.018, 0.026, 0.0083, 0, 0.018, 0.12, 0.72], "C left in broken ligands by its first dose": [10, 9.6, 9.4, 9.1, 8.8, 10, 12], "at_400_°C_where_the_cycles_give_no_growth": {"left_on_each_nm2": {"C*": 10, "O*": 2.2, "C2*": 0.57}, "most_limiting_step": "C* + O* → CO*, in the dose and purge of HCHO. Its barrier on the bare face is 1.76 eV. Made ten times faster both ways, it raises the growth a few cycles later from 0.088 to 0.25, the most of 39 tried that pile up no residue. Over the last 20 of 200 more cycles the mean growth is 0.25 with that haste, and 0.088 without."}}, "RPBE": {"outcomes": {"50 to 75 °C": "no growth of Co, with solid C favoured", "100 to 200 °C": "no growth of Co", "225 to 250 °C": "no growth of Co, with solid C favoured", "275 to 650 °C": "no growth of Co"}, "°C": [100, 150, 200, 250, 300, 350, 400], "Co in a cycle": [0, 0, 0, 0, 0, 0, 0], "Co from the precursor alone, with no sink for its carbon": [0, 0, 0, 0, 0, 0, 0], "Co from the precursor alone, if its residues can form solids, and its carbon graphite, with no barrier": [0, 0, 0, 0, 0, 0, 0], "C left in broken ligands by its first dose": [0, 0, 0, 0, 0, 0, 0], "at_400_°C_where_the_cycles_give_no_growth": {"left_on_each_nm2": {"O*": 0.79, "C*": 0.074}}}, "rev-vdW-DF2, if every adsorbate crowds every other": {"50 to 650 °C": "no growth of Co, with solid C favoured"}}, "one_simulated_cycle": {"about": "Cycle 4 of rev-vdW-DF2's simulation at 425 °C, on each nm². Only the largest amounts are given.", "doses": [{"dose": "Co(iPr-amd)2", "gases_given_off_less_taken_up": {"H2(g)": 2.5, "CO(g)": 0.66, "HCN(g)": 0.62, "Co(iPr-amd)2(g)": -0.17, "CH3CN(g)": 0.038}, "left_after_its_purge": {"C*": 11, "C2*": 0.31, "O*": 0.06}}, {"dose": "HCHO", "gases_given_off_less_taken_up": {"HCHO(g)": -36000, "H2(g)": 36000, "CO(g)": 36000, "CO2(g)": 38, "C2H2(g)": 20, "H2O(g)": 0.36, "HCN(g)": 0.0083}, "left_after_its_purge": {"C*": 9.0, "O*": 0.72, "C2*": 0.57}}]}, "simulated_window_up_to_400_°C": {"rev-vdW-DF2": "none", "r²SCAN+rVV10": "none", "optB88-vdW": "none", "RPBE": "none", "agreement": "No functional has one.", "rev-vdW-DF2, if every adsorbate crowds every other": "none", "rev-vdW-DF2, if the steps whose tops weren't found have no barrier": "none"}}